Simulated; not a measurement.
{"formula": "ReSeS", "space_group": "P-1", "property": "orbital make-up of the electronic states", "method": {"name": "r²SCAN+rVV10, with Löwdin's projections of the states", "program": "our DFT code", "known_error": "In our tests on 61 crystals, our DFT code and VASP agreed within 0.05 eV on a centre and 1 point on a share nine times in ten, but another choice of orbitals often changes a share by 10 to 60% of itself, and typically moves a centre by 0.1 eV, or by 0.3 for an early metal's d and 0.7 for a metal's p."}, "notes": ["Our DFT code projects the states on free atoms' orbitals, made orthogonal by Löwdin's method, and our own script averages over energy, so counts and shares are approximate.", "A shell's centre is the mean energy of the middle 80% of its filled states, over all its element's atoms, and its marks are the means around their 10% and 90% points. Its count includes its share of the bonds, so a formally empty shell has one too.", "Energies are from the valence-band top, and states are counted down to −12 eV, or −17 for Se 4p and S 3p. A shell may have gaps between its marks, so its centre is a mean and needn't be a level. Weight in a distant band can pull a mark far out, and the centre too.", "The shares of the highest filled and the lowest empty state are means over any states that are degenerate with them. Those within 0.3 eV can differ, since a flatter band nearby can outweigh that state.", "The rest of the states lies in shells that aren't named, such as most elements' outer s, or in no orbital, as between the atoms. Most metals' empty p shells aren't projected on, so their neighbours' counts and shares take in part of that weight.", "These states are calculated without spin–orbit coupling, which would split Re 5d and Se 4p.", "The remaining notes are on the crystal's structure and ground state.", "The gap in r²SCAN+rVV10 is typically 20 to 30% too narrow, by our tests.", "With spin–orbit coupling a gap in r²SCAN+rVV10 is usually too narrow, so it needn't be nearer the real one than the gap without."], "structure": {"cell": {"a": 6.484, "b": 6.645, "c": 6.549, "alpha": 90.24, "beta": 104.97, "gamma": 118.58}, "sites": [["Re", "2i", 0.0105, 0.2066, 0.0027], ["Re", "2i", 0.4358, 0.182, 0.0085], ["Se", "2i", 0.2526, 0.6278, 0.207], ["Se", "2i", 0.2745, 0.3972, 0.7686], ["S", "2i", 0.2332, 0.8553, 0.755], ["S", "2i", 0.2396, 0.1032, 0.2775]], "relaxed_in": "r²SCAN+rVV10", "starting_structure": "a calculated one from the Open Quantum Materials Database"}, "values": {"filled_shells": {"Re 5d": {"electrons_per_atom": 5.5, "centre_eV": -3.19, "lower_mark_eV": -6.1, "upper_mark_eV": -0.7}, "Se 4p": {"electrons_per_atom": 4.3, "centre_eV": -3.13, "lower_mark_eV": -6.0, "upper_mark_eV": -0.8}, "S 3p": {"electrons_per_atom": 4.2, "centre_eV": -4.21, "lower_mark_eV": -6.5, "upper_mark_eV": -1.3}}, "shares_within_0.3_eV_of_the_valence_band_top_percent": {"Re 5d": 46, "Se 4p": 35, "S 3p": 15, "the rest": 4}, "shares_within_0.3_eV_of_the_conduction_band_bottom_percent": {"Re 5d": 63, "S 3p": 19, "Se 4p": 11, "the rest": 6}, "shares_of_the_highest_filled_state_percent": {"Re 5d": 41, "Se 4p": 41, "S 3p": 14, "the rest": 4}, "shares_of_the_lowest_empty_state_percent": {"Re 5d": 52, "S 3p": 32, "Se 4p": 11, "the rest": 6}}, "ground_state": {"method": "r²SCAN+rVV10", "program": "our DFT code", "energy_above_hull_meV_per_atom": 0, "magnetic_order": "none"}, "run_times": {"this_property": ["Our DFT code, r²SCAN+rVV10 single point with density of states (12 atoms, 100 k-points, 900-point k-mesh for the density of states): 40 s on 16 vCPUs (AMD EPYC)."]}}